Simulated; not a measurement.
{"formula": "LaInO3", "space_group": "P6_3cm", "property": "spontaneous polarisation and its reversal", "method": {"name": "r²SCAN, by the Berry phase along a path from a relaxed non-polar structure, at 0 K", "program": "The DFT code, with our own scripts for that structure, the path, the branch and the barrier", "known_error": "In our tests on 22 ferroelectric phases, the polarisation at 0 K was typically 28% from the one measured at finite temperature and usually too high, by half or more in all five with barriers under 5 meV per atom. At worst it was 6.6 times the measured one in SrBi₂Ta₂O₉ and 3.5 times in Sn₂P₂S₆, or 1.9 and 2.3 times other published values, which we took up only after seeing those misses. No measurement tests the barrier or the field."}, "notes": ["The polarisation is the change from the reference, a non-polar structure halfway to the reversed crystal, on the one branch that the Berry phase follows over 5 points of a path from there to the crystal, which are interpolated and not relaxed. It is the charge that this route carries, and one that moves other atoms, or turns whole molecules, can give another size or the opposite sign.", "The reference was relaxed with its symmetry held, and is given with its own axes, origin and order of sites.", "The shifts of the crystal's sites run from the reference to the crystal, and are measured from the mean of the O atoms.", "The reference is the top of the path. Another route could be easier.", "The ideal field comes from the path's steepest slope of the energy against the polarisation, with the whole crystal turning over at once. Real crystals switch at far lower fields, by moving the walls between domains, if they don't break down first.", "Of six far references that were found, DFT was given only the two that a learned potential, PET-OMat, chose after relaxing each itself. No value here is the potential's.", "References were sought only in the crystal's primitive cell. An antipolar order that needs a larger cell wasn't tried, and could lie far lower, even below the crystal.", "The remaining notes are on the crystal's structure and ground state.", "The gap in r²SCAN is typically 20 to 30% too narrow, by our tests."], "caution": "Some of these results are doubtful; see the notes after them.", "values": {"spontaneous_polarisation_μC_per_cm2": 3.8, "switching_barrier_upper_bound_meV_per_atom": 0.9, "polar_well_depth_upper_bound_meV_per_atom": 0.9, "ideal_switching_field_upper_bound_MV_per_cm": 3.6, "its_components_along_the_axes_μC_per_cm2": {"c": 3.8}, "quanta_between_branches_μC_per_cm2": {"c": 42.3}, "shifts_along_the_polarisation_Å": {"La1": -0.01, "La2": 0.07, "In": 0.02, "O1": 0.04, "O2": -0.06, "O3": 0.02, "O4": 0.01}, "reference_band_gap_eV": 2.72, "reference_energy_above_the_crystal_meV_per_atom": 0.9, "reference_structure": {"space_group": "P-3c1", "cell": {"a": 6.616, "c": 12.416}, "sites": [["La", "2b", 0, 0, 0], ["La", "4d", "1/3", "2/3", 0.0157], ["In", "6f", 0.3329, 0, 0.25], ["O", "2a", 0, 0, 0.25], ["O", "4d", "1/3", "2/3", 0.2313], ["O", "12g", 0.0206, 0.3436, 0.417]]}}, "structure": {"cell": {"a": 6.61, "c": 12.437}, "sites": [["La", "2a", 0, 0, 0], ["La", "4b", "1/3", "2/3", 0.0302], ["In", "6c", 0.3337, 0, 0.2682], ["O", "2a", 0, 0, 0.2886], ["O", "4b", "1/3", "2/3", 0.2524], ["O", "6c", 0.3136, 0, 0.1012], ["O", "6c", 0.3531, 0, 0.4347]], "relaxed_in": "r²SCAN", "starting_structure": "a calculated one from the Alexandria database"}, "ground_state": {"method": "r²SCAN", "program": "dft", "energy_above_hull_meV_per_atom": 25, "magnetic_order": "none"}, "notes_on_the_results": {"notes": ["So low a barrier is near the least that the calculation resolves, and heat or zero-point motion may leave the real crystal non-polar.", "The path has a gap at every point that was calculated.", "Another reference, in space group P6_3/mmc, lies 5.3 meV per atom above the crystal. Its unrelaxed path's barrier is 5.3 meV per atom. It gives the same polarisation.", "The search went on to far references, which take a large shear, or a shift of over 1.2 Å for some atom or 0.56 Å as a root mean square. Their paths' values are printed only for comparison, since a real crystal may well not switch by so long a route.", "A far one, in space group C2/c, lies 209 meV per atom above the crystal. Its unrelaxed path's barrier is 313 meV per atom, and it carries 3.8 μC/cm².", "A far one, in space group C2/c, lies 209 meV per atom above the crystal. Its unrelaxed path's barrier is 318 meV per atom, and it carries 3.8 μC/cm².", "The remaining notes are on the crystal's structure and ground state.", "The crystal lies 25 meV per atom above another structure of this formula, a measured one (COD 2013696) in space group Pnma."]}, "run_times": {"this_property": ["r²SCAN relaxation, 6 runs (30 atoms): from 9 s (32 k-points, 5 steps) to 26 s (24 k-points, 13 steps) on 16 vCPUs (AMD EPYC), summing to 90 s.", "r²SCAN single point, 3 runs (30 atoms): from 9 s (108 k-points) to 16 s (84 k-points) on 16 vCPUs (AMD EPYC), summing to 38 s.", "r²SCAN single point, 2 runs: 8 s (10 atoms, 300 k-points) and 16 s (30 atoms, 108 k-points) on 4 vCPUs (AMD EPYC).", "r²SCAN single point with band energies, 6 runs (30 atoms): from 9 s (24 k-points, bands at 10 k-points) to 31 s (24 k-points, bands at 55 k-points) on 16 vCPUs (AMD EPYC), summing to 1.9 min.", "r²SCAN single point with band energies, 3 runs (10 atoms, 72 k-points): from 7 s (bands at 21 k-points) to 13 s (bands at 64 k-points) on 4 vCPUs (AMD EPYC), summing to 28 s.", "r²SCAN single point with Berry-phase polarisation, 11 runs (30 atoms): from 73 s (32 k-points) to 2.4 min (75 k-points) on 4 vCPUs (AMD EPYC), summing to 18 min.", "r²SCAN single point with Berry-phase polarisation, 20 runs (30 atoms, 75 k-points): 82 s to 2.2 min each on 16 vCPUs, summing to 38 min.", "The learned potential PET-OMat, screening of polarisation-switching paths (30 atoms, 6 paths): 44 s on 4 vCPUs (AMD EPYC).", "Together these used 12 vCPU-hours."]}}